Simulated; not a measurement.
{"formula": "As2Te3", "space_group": "C2/m", "property": "point defect", "of": {"defect": "As on Te's site", "site": ["Te", "4i", 0.2787, 0, 0.336]}, "method": {"name": "r²SCAN+rVV10 supercell at one k-point, searched from several starting structures in PBEsol, corrected for its size, and set against HSE06's band edges, with the energies of the states that are stable or nearly so from a larger supercell of 100 atoms", "program": "VASP 6.6.1, with our DFT code for the band edges and the permittivity, and pydefect 0.10.1 for the correction", "known_error": "This sort of defect wasn't checked systematically, but donors' levels deeper than 0.1 eV were 0.4 eV from measured ones on average, and anion vacancies' 0.6 eV; formation energies were 0.5 eV off for Schottky and Frenkel pairs, nearly all in halides, and a like calculation of neutral oxygen vacancies was 0.8 eV off; those tests had no larger supercell."}, "notes": ["Only the nearest neighbours are listed, so longer bonds may be left out. An element's sites are numbered in the order in which the structure lists them.", "The remaining notes are on the crystal's structure and ground state.", "Without spin–orbit coupling, a narrow gap in r²SCAN+rVV10 of a compound of Sb, Te, Hg or Tl can be too wide as well as too narrow.", "With spin–orbit coupling a gap in r²SCAN+rVV10 is usually too narrow, so it needn't be nearer the real one than the gap without."], "structure": {"cell": {"a": 14.624, "b": 4.022, "c": 9.994, "beta": 94.77}, "sites": [["As", "4i", 0.1179, 0, 0.4386], ["As", "4i", 0.295, 0, 0.8586], ["Te", "4i", 0.1284, 0, 0.9681], ["Te", "4i", 0.2787, 0, 0.336], ["Te", "4i", 0.465, 0, 0.712]], "relaxed_in": "r²SCAN+rVV10", "starting_structure": "a measured one from the Crystallography Open Database"}, "values": {"host_band_gap_eV": 0.76, "stable_charges": [0, -1], "transition_levels": [{"charges": "0/-1", "above_valence_band_eV": 0.0, "below_conduction_band_eV": 0.76, "kind": "shallow acceptor"}], "formation_energy_with_fermi_level_at_valence_band_top_eV": {"+1": 0.87, "0": 0.73, "-1": 0.74}, "formation_energy_with_fermi_level_in_mid_gap_eV": 0.36, "growth_for_these_energies": {"favours_the_defect": "most", "chemical_potentials_from_elements_at_0_K_eV": {"As": 0.0, "Te": -0.01}, "in_equilibrium_with": ["elemental As"]}, "opposite_growth": {"chemical_potentials_from_elements_at_0_K_eV": {"As": -0.02, "Te": 0.0}, "in_equilibrium_with": ["elemental Te"], "adds_to_formation_energy_eV": 0.03}}, "ground_state": {"method": "r²SCAN+rVV10", "program": "our DFT code", "energy_above_hull_meV_per_atom": 0, "magnetic_order": "none"}, "notes_on_the_results": {"notes": ["Charges from +1 to −1 were calculated, in a supercell of 50 atoms whose images lie 10.0 Å apart. There, at one mean-value k-point, away from Γ, VASP relaxed 52 defect structures with PBEsol, and then, with r²SCAN+rVV10, the best at each charge that the defect held. A relaxation stops, often at its first step in the second functional, once it is predicted to gain under 4 meV more in the first or 8 meV in the second, and that gain is counted. One that runs out of steps may have up to 50 meV left. The size correction (after Kumagai and Oba) uses a static permittivity of 21 to 137 by axis. Each of three sites of Te had its own search through the charges. The numbers here are for the site Te2, on which the defect costs least in r²SCAN+rVV10, to within 0.05 eV, at a charge of +1.", "Aligned by the mean electrostatic potential, HSE06's valence-band top lies 0.13 eV below r²SCAN+rVV10's, and its conduction-band bottom 0.11 eV above r²SCAN+rVV10's, whose gap is 0.52 eV with the supercell's settings. These values leave out spin–orbit coupling, which narrows the ground state's gap by 0.14 eV. Unless it is said below, a deep level stays put while those edges move, so its depth changes by that edge's shift.", "With r²SCAN+rVV10, VASP also relaxed the states that are stable or nearly so in a larger supercell, of 100 atoms whose images lie 14.6 Å apart, and corrected them likewise. That changed their energies by +0.34 eV at +1 and +0.04 eV at −1. The results include those changes, while the structures and any other state's energy are the first cell's. Counting from the valence-band top, the first cell alone gave (+1/−1) at 0.09 eV.", "The level (0/−1) is shallow: no deeper state of its hole was found by a search that began in PBEsol, and a hydrogen-like model with a calculated band mass of 0.21 free-electron masses binds it by under 0.01 eV. No positive state was found to be stable in the gap (though the crossing (+1/−1) lies only 0.07 eV inside the valence band).", "At a charge of −1, it has 3 As at 2.45 to 2.56 Å, where Te had 3 As at 2.64 to 2.94 Å.", "At a charge of +1 it or the atoms near it can rearrange, but the best such structure that was found misses being stable by 0.13 eV where it comes nearest: it has 2 As at 2.47 to 2.67 Å and 1 Te at 2.71 Å, where Te had 3 As at 2.64 to 2.94 Å, and lies 0.6 Å off the site, and one Te atom has moved 0.7 Å towards the defect's site.", "The levels on the other sites are only for information, and are from r²SCAN+rVV10's energies in the first supercell, counted from HSE06's valence-band top. On Te3 it costs 0.11 eV less in mid-gap, and has (0/−1) shallow, under 0.01 eV from the valence-band top by a hydrogen-like model. On Te1 it costs as much in mid-gap, and has (+1/−1) at 0.02 eV, though that isn't settled. On Te1 the levels aren't settled, since at a charge of +3 the whole cell rearranged. Started from the same rearrangement, the perfect supercell gains nothing that matters in PBEsol, so the rearrangement is the defect's own, and reaches too far for this cell. So a lower state on another site may have been missed.", "With the Fermi level less than 0.03 eV below the conduction-band bottom its energy is below zero, so it would form until it had pushed the Fermi level back."]}, "run_times": {"this_property": ["Our DFT code, r²SCAN single point, 2 runs (10 atoms): 6 s (40 k-points) and 16 s (120 k-points) on 4 vCPUs.", "Our DFT code, r²SCAN single point with band energies, 2 runs (10 atoms, 96 k-points): 3 s (bands at 26 k-points) and 3 s (bands at 141 k-points) on one H100 GPU.", "Our DFT code, r²SCAN single point with band energies, 2 runs (10 atoms, 96 k-points): 7 s (bands at 86 k-points) and 7 s (bands at 70 k-points) on 16 vCPUs (AMD EPYC).", "Our DFT code, r²SCAN single point with band energies (10 atoms, 81 k-points, bands at 4 k-points): 10 s on 4 vCPUs (Intel Xeon 6975P-C).", "Our DFT code, HSE06 single point with band energies (10 atoms, 60 k-points, bands at 12 k-points): 4.5 min on 16 vCPUs (AMD EPYC).", "Our DFT code, r²SCAN DFPT Γ-point phonons, permittivity and Born charges with their ground state (10 atoms, 120 k-points, 1,120-point k-mesh for the density and further k-points of its own for the field's response): 12 s on one H100 GPU.", "pydefect, finite-size charge corrections, 52 runs: 2 to 5 s each on 4 vCPUs, summing to 2.5 min.", "Its runs, timed or not, include those on the perfect crystal, and any on an element, but not those behind its hull of competing phases."]}}